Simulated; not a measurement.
{"formula": "Pd0.75Ir0.25F4", "space_group": "Fdd2", "property": "random alloy", "of": {"alloy": "Pd1-xIrxF4", "x": 0.25}, "method": {"name": "r²SCAN on a special quasirandom cell of 80 atoms, at 0 K and without the entropy of mixing; the gap is HSE06's without spin–orbit coupling, from that cell's highest filled level to its lowest empty one", "program": "The DFT code, and icet 4.0 for the arrangement", "known_error": "In our one test on a magnet of a 4d or 5d metal HSE06's gap was about 2 eV wider than the measured one, and in 44 magnetic insulators of 3d metals it missed by 0.7 eV on average."}, "notes": ["The gap is that of one small arrangement, whose outermost levels may lie on a few atoms, so it can differ in a larger cell.", "In our tests two codes' mixing energies differed by up to 1.3 meV per atom, which here would be 0.03 eV in the interaction parameter.", "Without a U, r²SCAN's gap in a compound with moments on an open d shell can be several times too narrow, or missing.", "HSE06 can hold up the moments of an open d shell, and open a false gap in a compound that is really a metal, or make a real gap far too wide.", "r²SCAN can choose the wrong magnetic order for an end member, or give one to a crystal that really has none.", "Spin–orbit coupling is left out, though it is strong on Ir, and can change or remove the moments, and with them the order and any gap.", "The cell holds only 4 Ir atoms, so it is a rough stand-in for a random alloy.", "The distances are means over each shared site's 6 nearest atoms.", "The formation energy is relative to fcc Pd (ferromagnetic in r²SCAN, unlike the real metal; the moments lower that metal by about 10 meV per Pd atom), fcc Ir and F₂ molecules."], "caution": "Some of these results are doubtful; see the notes after them.", "values": {"band_gap_eV": 0.64, "mixing_energy_meV_per_atom": -8.6, "interaction_parameter_eV_per_shared_site": -0.23, "formation_energy_eV_per_atom": -1.426, "net_spin_moment_μB_per_atom": 0.05, "mean_sizes_of_spin_moments_in_atomic_spheres_μB": {"Ir": 0.52}, "density_g_per_cm3": 5.39, "volume_Å3_per_atom": 12.57, "volume_above_vegards_law_percent": -0.1, "mean_nearest_neighbour_distances_Å": {"Pd–F": 1.95, "Ir–F": 1.93}}, "structure": {"cell": {"a": 9.188, "b": 9.538, "c": 5.738}, "sites": [[{"Pd": 0.75, "Ir": 0.25}, "8a", 0, 0, 0], ["F", "16b", 0.117, 0.0864, 0.7806], ["F", "16b", 0.1177, 0.0882, 0.2582]], "relaxed_in": "r²SCAN", "starting_structure": "one between the relaxed PdF4 and IrF4, both begun in the structure of PdF4, which is a measured one from the Crystallography Open Database"}, "ground_state": {"method": "r²SCAN", "program": "dft", "energy_above_hull_meV_per_atom": 80}, "notes_on_the_results": {"notes": ["Those differ slightly, which adds to the error of any difference between the runs, and can by itself fail a check.", "Among measured and predicted phases the hull is of PdF3 (R-3), IrF6 (Pnma) and PdF4 (I4_1md), and lies 89 meV per atom below the end members in this structure, from which the mixing energy is taken.", "The cell's spins were started in the ferromagnetic order that was found for IrF4. No other start was tried, so a lower state may exist, and a real alloy's spins may be disordered. The mixing energy is taken from each end member's own lowest state, which for PdF4 has no moments.", "Of its spins, 1 of the 1 on Pd ended against the net moment, and none had turned over.", "The structure is the supercell's average, in PdF4's symmetry, and the atoms lie up to 0.13 Å from its sites. A learned potential took the relaxation's first steps, and DFT finished it."]}, "run_times": {"this_property": ["r²SCAN single point, 2 runs (10 atoms): 8 s (7×7×7 k-mesh) and 19 s (72 k-points, spin-polarised) on 4 vCPUs (AMD EPYC).", "r²SCAN relaxation (10 atoms, 72 k-points, 9 steps): 23 s on 4 vCPUs (AMD EPYC).", "r²SCAN single point with band energies, 2 runs (10 atoms, 72 k-points): 5 s (bands at 23 k-points) and 9 s (bands at 96 k-points) on 4 vCPUs (AMD EPYC).", "The learned potential PET-MAD, first guess at the structure, which DFT may not use (10 atoms): 15 s on 4 vCPUs (AMD EPYC).", "r²SCAN single point, 13 runs: from 9 s (10 atoms, 105 k-points, light settings) to 77 s (10 atoms, 360 k-points, spin-polarised) on 4 vCPUs (Intel Xeon), summing to 7.5 min.", "r²SCAN single point, 6 runs (spin-polarised): from 20 s (20 atoms, 64 k-points, light settings) to 10 min (80 atoms, 4×4×4 k-mesh) on 16 vCPUs, summing to 14 min.", "r²SCAN relaxation, 2 runs (spin-polarised): 19 s (10 atoms, 189 k-points, 6 steps) and 9.2 min (80 atoms, 3×3×3 k-mesh, 5 steps) on 16 vCPUs (Intel Xeon).", "r²SCAN single point with band energies, 5 runs (spin-polarised): from 13 s (10 atoms, 384 k-points, bands at 25 k-points) to 14 min (80 atoms, 4×4×4 k-mesh, bands at 127 k-points) on 16 vCPUs (Intel Xeon), summing to 24 min.", "The learned potential PET-OMat, relaxations of the shaken end members, with the choice of their supercell (80 atoms): 33 s on 4 vCPUs (Intel Xeon).", "icet and the learned potential PET-OMat, search for a special quasirandom structure, and its relaxation to start DFT from (80 atoms): 52 s on 4 vCPUs (Intel Xeon).", "r²SCAN relaxation, unconverged (80 atoms, 3×3×3 k-mesh, spin-polarised, 6 steps): 22 min on 16 vCPUs (Intel Xeon).", "HSE06 single point, 2 runs (80 atoms, 8 k-points, spin-polarised): 7.6 to 9.4 min each on 32 vCPUs (Intel Xeon).", "PBEsol+U single point, 6 runs (80 atoms, 8 k-points, spin-polarised): 65 s to 2.2 min each on 16 vCPUs (Intel Xeon), summing to 9.9 min.", "PBEsol+U search for the lowest filling of the orbitals (80 atoms, 8 k-points, spin-polarised, light settings): 18 min on 16 vCPUs (Intel Xeon).", "PBEsol+U single point (80 atoms, 8 k-points, spin-polarised): 8.6 min on 16 vCPUs (Intel Xeon).", "Together these used 38 vCPU-hours.", "Its runs, timed or not, include those on its pure end members."]}}